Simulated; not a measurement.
{"formula": "Ca2Cu2Ga3", "space_group": "C2/m", "property": "orbital make-up of the electronic states", "method": {"name": "r²SCAN, with Löwdin's projections of the states", "program": "our DFT code", "known_error": "In our tests on 61 crystals, our DFT code and VASP agreed within 0.05 eV on a centre and 1 point on a share nine times in ten, but another choice of orbitals often changes a share by 10 to 60% of itself, and typically moves a centre by 0.1 eV, or by 0.3 for an early metal's d and 0.7 for a metal's p."}, "notes": ["Our DFT code projects the states on free atoms' orbitals, made orthogonal by Löwdin's method, and our own script averages over energy, so counts and shares are approximate.", "A shell's centre is the mean energy of the middle 80% of its filled states, over all its element's atoms, and its marks are the means around their 10% and 90% points. Its count includes its share of the bonds, so a formally empty shell has one too.", "Energies are from the Fermi level, and states are counted down to −12 eV, or −17 for Ga 4s and Ga 4p. A shell may have gaps between its marks, so its centre is a mean and needn't be a level. Weight in a distant band can pull a mark far out, and the centre too.", "Densities of states are of both spins, and are converged to about 5%, except beside narrow peaks and in dips. Those at the Fermi level are averaged over about 0.1 eV, so beside a steep edge they take in its tail.", "The rest of the states lies in shells that aren't named, such as most elements' outer s, or in no orbital, as between the atoms. Most metals' empty p shells aren't projected on, so their neighbours' counts and shares take in part of that weight.", "The empty d shell of Ca is projected on for the shares, and not for the counts.", "The d shell of Ca is wide enough to take in part of the neighbours' states, so its weight at the Fermi level can be too high."], "structure": {"cell": {"a": 10.617, "b": 4.094, "c": 7.146, "beta": 120.89}, "sites": [["Ca", "4i", 0.3615, 0, 0.2336], ["Cu", "4i", 0.3742, 0, 0.8], ["Ga", "2a", 0, 0, 0], ["Ga", "4i", 0.1433, 0, 0.4407]], "relaxed_in": "r²SCAN", "starting_structure": "a calculated one from the Alexandria database"}, "values": {"filled_shells": {"Cu 3d": {"electrons_per_atom": 9.7, "centre_eV": -3.58, "lower_mark_eV": -4.3, "upper_mark_eV": -2.8}, "Ga 4s": {"electrons_per_atom": 1.3, "centre_eV": -6.45, "lower_mark_eV": -9.3, "upper_mark_eV": -1.8}, "Ga 4p": {"electrons_per_atom": 2.8, "centre_eV": -2.9, "lower_mark_eV": -7.0, "upper_mark_eV": -0.5}}, "states_at_the_fermi_level_per_eV_per_atom": 0.36, "mean_states_per_eV_per_atom_in_ranges_from_the_fermi_level": {"−1.5 to 0 eV": 0.4, "−0.3 to 0 eV": 0.37, "0 to 0.3 eV": 0.34, "0 to 1.5 eV": 0.43}, "shares_at_the_fermi_level_percent": {"Ga 4p": 44, "Ca 3d": 30, "Cu 3d": 8, "Ga 4s": 5, "the rest": 12}, "states_at_the_fermi_level_per_eV_per_atom_of_its_element": {"Ca 3d": 0.38, "Cu 3d": 0.099, "Ga 4s": 0.044, "Ga 4p": 0.37}}, "ground_state": {"method": "r²SCAN", "program": "our DFT code", "energy_above_hull_meV_per_atom": 61, "magnetic_order": "none"}, "notes_on_the_results": {"notes": ["Within 1.5 eV of the Fermi level the density of states, per eV and atom and averaged over about 0.1 eV, is highest (0.60) at the upper end of that range. Within 1.5 eV of the Fermi level it is lowest (0.32) at the lower end of that range."]}, "run_times": {"this_property": ["Our DFT code, r²SCAN single point with density of states, 2 runs (7 atoms, 10×10×10 k-mesh, 19×19×19 k-mesh for the density of states): 68 to 69 s each on 16 vCPUs (AMD EPYC).", "Of these, the runs added for the analysis of the shells (methods run: r²SCAN) used 18 vCPU-minutes.", "Of these, the runs added for the analysis of the Fermi level (methods run: r²SCAN) used 18 vCPU-minutes.", "A calculation may also rest on runs that weren't added for it."]}}